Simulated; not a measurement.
{"material": "amorphous Tm₀.₇Sc₀.₃O₀.₉₁N₀.₃₉ on GaN", "family": "amorphous insulators on GaN and silicon carbide", "design": {"channel": "GaN", "host": "Tm", "guest": "Sc", "share": 0.3, "nitrogen": 0.3}, "what": "one cell of amorphous Tm₀.₇Sc₀.₃O₀.₉₁N₀.₃₉", "formula": "Sc14Tm32N18O42", "method": "Quenched from the melt with the learned potential PET-MAD, which also gave the vibrations, and relaxed with its cell in r²SCAN (our DFT code). The gap with vibrations is from one snapshot, so its difference from the gap at rest is noisy. A gap is at Γ. It passes over one filled level for every 20 anions, and up to as many empty ones that are spread over fewer than ten atoms. The optical permittivity is from r²SCAN in VASP.", "check_against_measurements": {"summary": "Barriers for holes were compared with 18 photoemission values from three groups, mostly of simple oxides on GaN. A change of insulator within one group's values was 0.63 eV off, against 1.03 eV for predicting no change, but among the metal oxides alone it was hardly better than predicting no change. Barriers for electrons failed the same check (1.6 eV off, no better than no change), and oxynitrides, the interface's own dipole and the other properties are unchecked.", "properties": {"barrier for holes": {"bar": "missed, with an error in a change of 0.63 eV, where 0.5 was allowed and predicting no change gives 1.03", "least_change_taken_as_resolved": "0.65 eV"}}, "failed": {"barrier for electrons": "an error in a change of 1.63 eV, against a bar of 0.50 and 1.60 for predicting no change"}}, "known_limit": "Against 12 measured cases on GaN and SiC, ten of this method's conduction edges were within about 0.8 eV, as often high as low. MgO's was about 3 eV too low, and that of an oxide of Al and Ti 1.5 eV too high. So a change in the barrier for electrons between insulators was no better than predicting none. Where our DFT code holds a lanthanide's 4f shell in the core, it uses pslibrary's PAW files with an added f projector. That projector was set by agreement with VASP, so a repeat in VASP isn't wholly independent.", "caveats": ["The learned potential treated Tm as Lu. DFT has Tm with its 4f shell in the core, so the edges leave out any 4f levels.", "By our own rule, a cell is partly crystallised if its cations' strongest Bragg peak is over half a perfect crystal's. Glassy ones have 0.15 to 0.4 of it, and some lie between.", "The hybrid's gaps of these glasses can miss those of real films by about 2 eV either way. Silica's is 9.9 eV against a measured 8.9 (Afanas'ev and Stesmans, 2000), and MgO's barriers on GaN are 2.3 eV for holes and 0.1 for electrons, against a measured 1.2 and 2.8 (Supardan and colleagues, 2019)."], "quench_ps": 14.1, "partly_crystallised": false, "density_g_cm3": 7.793, "optical_permittivity_zz": 4.858, "gap_ev": {"r2scan": 2.964, "hse06": 3.765, "dielectric_dependent_pbe0": 4.148, "dielectric_dependent_pbe0_with_vibrations": 3.756}, "cations": {"Sc": {"anions_around": 5.286, "median_bond_angstrom": 2.118}, "Tm": {"anions_around": 5.875, "median_bond_angstrom": 2.276}}, "largest_force_left_ev_angstrom": 0.022, "structure_from_learned_potential": {"lattice_angstrom": [[11.386, 0.0, 0.0], [0.0, 11.386, 0.0], [0.0, 0.0, 11.386]], "sites_fractional": [["O", 0.275, 0.595, 0.5347], ["O", 0.6031, 0.0817, 0.3636], ["O", 0.1678, 0.2996, 0.0901], ["Tm", 0.7527, 0.3232, 0.7921], ["N", 0.1221, 0.8451, 0.4516], ["O", 0.5217, 0.1575, 0.1066], ["Tm", 0.846, 0.1034, 0.9789], ["Tm", 0.4618, 0.9893, 0.0578], ["Tm", 0.1811, 0.6585, 0.3832], ["O", 0.6747, 0.4698, 0.6884], ["Tm", 0.9369, 0.594, 0.8874], ["O", 0.9906, 0.348, 0.2623], ["N", 0.4158, 0.3484, 0.957], ["Tm", 0.0279, 0.3046, 0.8852], ["Tm", 0.658, 0.5978, 0.8158], ["O", 0.3715, 0.876, 0.6316], ["Sc", 0.2091, 0.954, 0.5837], ["Tm", 0.951, 0.9851, 0.7344], ["O", 0.2961, 0.7696, 0.2602], ["O", 0.822, 0.6579, 0.7503], ["Sc", 0.5432, 0.3841, 0.6117], ["Sc", 0.3844, 0.4856, 0.177], ["Tm", 0.6505, 0.0519, 0.7757], ["Tm", 0.0805, 0.401, 0.4158], ["N", 0.6898, 0.4485, 0.9427], ["N", 0.8409, 0.8487, 0.3283], ["Tm", 0.8904, 0.6442, 0.3421], ["O", 0.6446, 0.9948, 0.5944], ["O", 0.6904, 0.1865, 0.9203], ["N", 0.5813, 0.2277, 0.703], ["Sc", 0.2084, 0.2264, 0.6161], ["O", 0.8208, 0.94, 0.078], ["O", 0.083, 0.4832, 0.9628], ["O", 0.3573, 0.3586, 0.6277], ["Tm", 0.9657, 0.9794, 0.4267], ["N", 0.5697, 0.3242, 0.4361], ["Sc", 0.8214, 0.3344, 0.1832], ["N", 0.0206, 0.5775, 0.4721], ["O", 0.5789, 0.681, 0.9745], ["Sc", 0.9408, 0.2231, 0.6075], ["N", 0.1131, 0.8748, 0.7209], ["O", 0.8082, 0.3309, 0.5748], ["O", 0.0947, 0.0845, 0.3175], ["Tm", 0.6382, 0.509, 0.382], ["Tm", 0.6845, 0.8427, 0.979], ["Sc", 0.1628, 0.7445, 0.828], ["Sc", 0.5919, 0.3067, 0.0063], ["N", 0.2874, 0.0489, 0.1659], ["O", 0.5004, 0.6727, 0.7522], ["N", 0.2965, 0.8315, 0.9405], ["Tm", 0.7273, 0.8151, 0.4975], ["O", 0.8588, 0.117, 0.4883], ["Tm", 0.1867, 0.4978, 0.6712], ["Tm", 0.0185, 0.7484, 0.5936], ["O", 0.0623, 0.625, 0.7335], ["O", 0.0489, 0.6513, 0.2057], ["Tm", 0.3667, 0.4147, 0.4326], ["Tm", 0.9377, 0.8016, 0.118], ["N", 0.5856, 0.8797, 0.1473], ["O", 0.499, 0.5328, 0.5088], ["O", 0.2825, 0.5904, 0.8083], ["O", 0.382, 0.2923, 0.2567], ["Tm", 0.3365, 0.2202, 0.0755], ["Sc", 0.5514, 0.2326, 0.2771], ["O", 0.7971, 0.5124, 0.242], ["O", 0.3118, 0.02, 0.4244], ["O", 0.9162, 0.4279, 0.7908], ["O", 0.3141, 0.098, 0.6829], ["Tm", 0.4367, 0.6945, 0.5816], ["O", 0.9134, 0.2978, 0.0385], ["Sc", 0.2059, 0.9238, 0.294], ["Tm", 0.1866, 0.9893, 0.0086], ["N", 0.7622, 0.6283, 0.4792], ["Tm", 0.397, 0.2378, 0.792], ["O", 0.0817, 0.0925, 0.5902], ["O", 0.1044, 0.8882, 0.1482], ["O", 0.329, 0.094, 0.923], ["Tm", 0.0954, 0.4652, 0.1509], ["Tm", 0.6762, 0.5647, 0.0948], ["O", 0.8916, 0.8846, 0.5861], ["N", 0.9055, 0.1754, 0.7779], ["Tm", 0.8487, 0.5175, 0.6142], ["N", 0.5274, 0.5737, 0.2368], ["Tm", 0.0294, 0.179, 0.1662], ["O", 0.8141, 0.6876, 0.0262], ["O", 0.0515, 0.7403, 0.965], ["O", 0.8008, 0.9565, 0.8487], ["O", 0.2288, 0.2779, 0.4459], ["O", 0.0728, 0.3501, 0.5977], ["Tm", 0.4846, 0.9721, 0.4978], ["Sc", 0.2671, 0.1551, 0.3252], ["Tm", 0.7247, 0.9818, 0.2385], ["Sc", 0.2655, 0.4567, 0.927], ["O", 0.0387, 0.0989, 0.9911], ["Sc", 0.3725, 0.9503, 0.8011], ["N", 0.2303, 0.4862, 0.2989], ["Tm", 0.203, 0.7248, 0.0964], ["O", 0.2044, 0.3268, 0.7969], ["N", 0.3158, 0.5821, 0.0475], ["O", 0.6443, 0.3472, 0.1761], ["Tm", 0.6845, 0.1781, 0.5175], ["Sc", 0.4132, 0.6846, 0.9113], ["O", 0.8342, 0.1485, 0.1928], ["Tm", 0.4901, 0.7596, 0.2641], ["N", 0.5331, 0.9471, 0.8788], ["N", 0.5352, 0.8019, 0.4441]]}, "structure_after_r2scan": {"lattice_angstrom": [[11.517, -0.196, 0.217], [-0.196, 11.379, -0.052], [0.217, -0.052, 11.323]], "sites_fractional": [["O", 0.2748, 0.5797, 0.5253], ["O", 0.5989, 0.0837, 0.3623], ["O", 0.1685, 0.2875, 0.1265], ["Tm", 0.7545, 0.3206, 0.7874], ["N", 0.1164, 0.8417, 0.4553], ["O", 0.516, 0.1626, 0.1035], ["Tm", 0.8419, 0.1012, 0.9795], ["Tm", 0.4578, 0.9895, 0.0615], ["Tm", 0.1807, 0.6578, 0.3855], ["O", 0.6769, 0.4658, 0.6865], ["Tm", 0.9394, 0.5902, 0.8891], ["O", 0.9753, 0.3449, 0.2779], ["N", 0.4142, 0.356, 0.9579], ["Tm", 0.03, 0.3055, 0.8806], ["Tm", 0.6671, 0.5995, 0.811], ["O", 0.3629, 0.8717, 0.6346], ["Sc", 0.2045, 0.9509, 0.5861], ["Tm", 0.9506, 0.9849, 0.7386], ["O", 0.2933, 0.7724, 0.2578], ["O", 0.8395, 0.6541, 0.7442], ["Sc", 0.5458, 0.3801, 0.6072], ["Sc", 0.3779, 0.4887, 0.1684], ["Tm", 0.6481, 0.0474, 0.7763], ["Tm", 0.0839, 0.3977, 0.4142], ["N", 0.6955, 0.4489, 0.9374], ["N", 0.8408, 0.8465, 0.3286], ["Tm", 0.8966, 0.643, 0.3449], ["O", 0.639, 0.9935, 0.5912], ["O", 0.6925, 0.1857, 0.9198], ["N", 0.5786, 0.2233, 0.703], ["Sc", 0.2103, 0.2268, 0.6155], ["O", 0.8237, 0.9373, 0.0814], ["O", 0.1023, 0.483, 0.9571], ["O", 0.363, 0.3474, 0.6208], ["Tm", 0.9667, 0.9723, 0.4318], ["N", 0.5873, 0.3279, 0.4318], ["Sc", 0.8197, 0.3418, 0.1854], ["N", 0.0192, 0.5718, 0.4793], ["O", 0.5827, 0.6784, 0.9748], ["Sc", 0.9433, 0.2149, 0.6048], ["N", 0.1049, 0.8741, 0.7253], ["O", 0.8129, 0.3211, 0.5824], ["O", 0.0925, 0.0822, 0.3197], ["Tm", 0.6373, 0.5178, 0.3835], ["Tm", 0.6857, 0.8415, 0.9831], ["Sc", 0.1678, 0.749, 0.8259], ["Sc", 0.591, 0.3075, 0.0016], ["N", 0.2871, 0.0473, 0.1657], ["O", 0.5192, 0.6834, 0.748], ["N", 0.2917, 0.8404, 0.9376], ["Tm", 0.723, 0.8133, 0.5012], ["O", 0.8594, 0.1145, 0.4796], ["Tm", 0.1785, 0.4982, 0.6707], ["Tm", 0.002, 0.7429, 0.6071], ["O", 0.0683, 0.6263, 0.7379], ["O", 0.0457, 0.6457, 0.2041], ["Tm", 0.3672, 0.4206, 0.4277], ["Tm", 0.9362, 0.7996, 0.1188], ["N", 0.5836, 0.8847, 0.1498], ["O", 0.4996, 0.5303, 0.5171], ["O", 0.2949, 0.604, 0.7886], ["O", 0.3871, 0.2948, 0.2611], ["Tm", 0.3362, 0.2233, 0.078], ["Sc", 0.5529, 0.2361, 0.2743], ["O", 0.7944, 0.5198, 0.2411], ["O", 0.3094, 0.0221, 0.423], ["O", 0.9233, 0.4262, 0.7908], ["O", 0.3068, 0.0967, 0.683], ["Tm", 0.4298, 0.6877, 0.5914], ["O", 0.9357, 0.3294, 0.0516], ["Sc", 0.2054, 0.9233, 0.2933], ["Tm", 0.1813, 0.9933, 0.0104], ["N", 0.7658, 0.6293, 0.4854], ["Tm", 0.3936, 0.24, 0.7886], ["O", 0.0773, 0.0859, 0.5922], ["O", 0.1039, 0.8855, 0.1495], ["O", 0.332, 0.0978, 0.9223], ["Tm", 0.0838, 0.4544, 0.1447], ["Tm", 0.6741, 0.5607, 0.0931], ["O", 0.8842, 0.8854, 0.5925], ["N", 0.9063, 0.1747, 0.7805], ["Tm", 0.8532, 0.5084, 0.6079], ["N", 0.5189, 0.5685, 0.2408], ["Tm", 0.0192, 0.1778, 0.1784], ["O", 0.8134, 0.6874, 0.0211], ["O", 0.0535, 0.7364, 0.9662], ["O", 0.793, 0.9572, 0.8528], ["O", 0.229, 0.2808, 0.4452], ["O", 0.0735, 0.3435, 0.5992], ["Tm", 0.4801, 0.9695, 0.4966], ["Sc", 0.2633, 0.1561, 0.3237], ["Tm", 0.7247, 0.9815, 0.2433], ["Sc", 0.2806, 0.4735, 0.9145], ["O", 0.0329, 0.1059, 0.9954], ["Sc", 0.3705, 0.9559, 0.8023], ["N", 0.2266, 0.489, 0.2896], ["Tm", 0.2008, 0.7211, 0.0943], ["O", 0.207, 0.3296, 0.792], ["N", 0.3306, 0.5959, 0.0368], ["O", 0.6458, 0.352, 0.1671], ["Tm", 0.6874, 0.1758, 0.5139], ["Sc", 0.4268, 0.7073, 0.9046], ["O", 0.8225, 0.1555, 0.1817], ["Tm", 0.4837, 0.7563, 0.2637], ["N", 0.5284, 0.9342, 0.8791], ["N", 0.5314, 0.7968, 0.4448]]}, "run_times": ["r²SCAN and HSE06 on the channel's crystal in our DFT code (4 atoms): 11 s on 16 vCPUs (Intel Xeon).", "melt, quench and vibrations of the glass with PET-MAD, 6 runs (106 atoms): 670 to 1,798 s each on 4 vCPUs (AMD EPYC, Intel Xeon).", "r²SCAN relaxation of the glass in our DFT code, 6 runs (106 atoms): 240 to 639 s each on 16 vCPUs (Intel Xeon).", "levels of the glass in our DFT code, once with HSE06 and twice with dielectric-dependent PBE0, 6 runs (106 atoms): 385 to 1,136 s each on 16 vCPUs (Intel Xeon).", "melt and quench of the insulator on the channel with PET-MAD, 10 runs (284 atoms): 977 to 1,979 s each on 16 vCPUs (AMD EPYC, Intel Xeon).", "r²SCAN relaxation of the stack in our DFT code, 10 runs (374 atoms): 636 to 2,312 s each on 16 vCPUs (Intel Xeon)."]}